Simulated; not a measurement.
{"material": "amorphous AlNbO₄ on InAs", "family": "amorphous insulators on silicon, germanium and other cubic channels", "design": {"channel": "InAs", "host": "Al", "guest": "Nb", "share": 0.5, "nitrogen": 0}, "what": "one periodic stack of amorphous AlNbO₄ and InAs(001), with two interfaces", "formula": "Al27In48Nb27As40O120", "method": "A stack is periodic, with two abrupt interfaces on InAs(001), and has no native oxide, interlayer, hydrogen or fixed charge. Both of the channel's faces end in In. The insulator has just enough extra anions to take the electrons of the faces' cut bonds. The insulator was melted and quenched between the faces by the learned potential PET-MAD, with every mass set to 25 u, under restraints that keep the channel whole, its back bonds free of anions, the anions apart and the film unpolarised. Then r²SCAN relaxed it for up to about eight steps at one k-point, with the channel's inner planes held, and lined up the two sides by the potentials at their atoms. The insulator's edges are medians over 6 cells of the glass alone, which PET-MAD quenched and r²SCAN relaxed. They are from PBE0 with 1/ε∞ of exact exchange, in one snapshot of PET-MAD's zero-point and 300 K vibrations. The channel's edges are HSE06's at r²SCAN's lattice, with the valence edge raised as spin–orbit coupling raises r²SCAN's. The code is our DFT code, but for the channel's lattice and spin–orbit shift and the glass's ε∞, which are VASP's.", "check_against_measurements": {"summary": "This method failed its check, against internal photoemission from one group on 12 channels and photoemission from seven groups on silicon. Between channels, a change in the insulator's conduction edge over the channel's valence edge was 0.68 eV off (root mean square), where 0.5 was allowed and predicting no change gives 0.70. A change of insulator was 0.69 eV off for electrons, against 0.64, and 0.87 for holes, against 0.92. Without silica, both were about twice as far off as predicting no change. Against internal photoemission, the conduction edges of insulators other than silica lay 0.5 eV too low on silicon, on average, and 0.5 eV too high on germanium. Barriers for holes were 0.7 eV too high on average, and Al₂O₃'s and HfO₂'s on silicon 0.9 to 2.3 eV too high. Nine of the alloy channels weren't compared, SiGe among them. The channel's gap, which the barrier for electrons subtracts, is unchecked, as are the density, the permittivity and the bonds.", "properties": {}}, "caveats": ["The potential feels no long-range field, and it sets where the ions near the interface end up, and so the interface's dipole. Melting eight pairs again in r²SCAN moved their mean barriers by up to 0.7 eV, and the standard errors leave that out.", "A stack has a gap if r²SCAN gives it over 0.3 eV at its one k-point. The others are averaged in, and the mean is unsound if they are the majority.", "By our own rule, a cell is partly crystallised if its cations' strongest Bragg peak is over half a perfect crystal's. Glassy ones have 0.15 to 0.4 of it, and some lie between.", "The hybrid's gaps of these glasses can miss those of real films by about 2 eV either way. Silica's is 9.9 eV against a measured 8.9 (Afanas'ev and Stesmans, 2000)."], "against_photoemission": "This very pair wasn't compared. In the check's Al₂O₃ on InAs, the insulator's conduction edge over the channel's valence edge is 0.26 eV above one group's measured value, and the barrier for holes is 0.80 eV above what follows from that group's gap of the insulator. This design may miss by another amount.", "this_stack": {"electron_barrier_ev": 2.911, "hole_barrier_ev": 2.724, "r2scan_gap_at_one_k_point_ev": 1.306}, "mean_of_all_stacks": {"electron_barrier_ev": 2.671, "hole_barrier_ev": 2.96, "percent_with_a_gap": 100.0}, "partly_crystallised": false, "strongest_bragg_peak_of_the_cations": 0.209, "mean_atom_of_the_channel_faces": {"bonds_to_insulator_anions": 2.625, "bonds_to_insulator_cations": 0.188, "bonds_along_the_face": 0.0, "share_with_under_four_bonds": 0.0}, "largest_force_left_ev_angstrom": 0.322, "quench_ps": 14.1, "structure_from_learned_potential": {"lattice_angstrom": [[12.219, 0.0, 0.0], [0.0, 12.219, 0.0], [0.0, 0.0, 34.851]], "sites_fractional": [["In", 0.0499, 0.0441, 0.435], ["In", 0.2689, 0.2719, 0.4283], ["In", 0.0076, 0.5346, 0.433], ["In", 0.2608, 0.7603, 0.4277], ["In", 0.4956, 0.9931, 0.4367], ["In", 0.7412, 0.2239, 0.4402], ["In", 0.5043, 0.5089, 0.4395], ["In", 0.7394, 0.7533, 0.4482], ["As", 0.1212, 0.3876, 0.3934], ["As", 0.3895, 0.1327, 0.3914], ["As", 0.1213, 0.8827, 0.3914], ["As", 0.384, 0.6244, 0.3916], ["As", 0.6319, 0.3759, 0.3986], ["As", 0.8866, 0.1311, 0.3945], ["As", 0.6284, 0.8707, 0.3955], ["As", 0.8632, 0.6412, 0.3947], ["In", 0.0031, 0.2554, 0.349], ["In", 0.2565, 0.0056, 0.3505], ["In", 0.9964, 0.7525, 0.3497], ["In", 0.2526, 0.5019, 0.3491], ["In", 0.5101, 0.2605, 0.3497], ["In", 0.7535, 0.9999, 0.3521], ["In", 0.5068, 0.7551, 0.3492], ["In", 0.7518, 0.5017, 0.3515], ["As", 0.125, 0.125, 0.3068], ["As", 0.375, 0.375, 0.3068], ["As", 0.125, 0.625, 0.3068], ["As", 0.375, 0.875, 0.3068], ["As", 0.625, 0.125, 0.3068], ["As", 0.875, 0.375, 0.3068], ["As", 0.625, 0.625, 0.3068], ["As", 0.875, 0.875, 0.3068], ["In", 0.0, 0.0, 0.2629], ["In", 0.25, 0.25, 0.2629], ["In", 0.0, 0.5, 0.2629], ["In", 0.25, 0.75, 0.2629], ["In", 0.5, 0.0, 0.2629], ["In", 0.75, 0.25, 0.2629], ["In", 0.5, 0.5, 0.2629], ["In", 0.75, 0.75, 0.2629], ["As", 0.125, 0.375, 0.2191], ["As", 0.375, 0.125, 0.2191], ["As", 0.125, 0.875, 0.2191], ["As", 0.375, 0.625, 0.2191], ["As", 0.625, 0.375, 0.2191], ["As", 0.875, 0.125, 0.2191], ["As", 0.625, 0.875, 0.2191], ["As", 0.875, 0.625, 0.2191], ["In", 0.0, 0.25, 0.1753], ["In", 0.25, 0.0, 0.1753], ["In", 0.0, 0.75, 0.1753], ["In", 0.25, 0.5, 0.1753], ["In", 0.5, 0.25, 0.1753], ["In", 0.75, 0.0, 0.1753], ["In", 0.5, 0.75, 0.1753], ["In", 0.75, 0.5, 0.1753], ["As", 0.125, 0.125, 0.1315], ["As", 0.375, 0.375, 0.1315], ["As", 0.125, 0.625, 0.1315], ["As", 0.375, 0.875, 0.1315], ["As", 0.625, 0.125, 0.1315], ["As", 0.875, 0.375, 0.1315], ["As", 0.625, 0.625, 0.1315], ["As", 0.875, 0.875, 0.1315], ["In", 0.0021, 0.9971, 0.0865], ["In", 0.2412, 0.26, 0.0886], ["In", 0.9944, 0.5046, 0.0846], ["In", 0.2356, 0.7655, 0.0907], ["In", 0.5006, 0.0, 0.0896], ["In", 0.7481, 0.2525, 0.0878], ["In", 0.4956, 0.5031, 0.0888], ["In", 0.7535, 0.7499, 0.0866], ["As", 0.1277, 0.3874, 0.039], ["As", 0.3622, 0.1187, 0.051], ["As", 0.1096, 0.862, 0.0414], ["As", 0.3671, 0.641, 0.0528], ["As", 0.6215, 0.379, 0.0447], ["As", 0.876, 0.1303, 0.044], ["As", 0.6379, 0.8906, 0.0442], ["As", 0.8662, 0.628, 0.0361], ["In", 0.0158, 0.2388, 0.0004], ["In", 0.241, 0.9999, 0.0063], ["In", 0.978, 0.7393, 0.9818], ["In", 0.2246, 0.5613, 0.004], ["In", 0.4902, 0.2426, 0.0117], ["In", 0.7768, 0.994, 0.997], ["In", 0.5054, 0.7571, 0.0123], ["In", 0.7149, 0.5164, 0.9961], ["Al", 0.6665, 0.3203, 0.7692], ["Nb", 0.5304, 0.3583, 0.5883], ["O", 0.0134, 0.9793, 0.5663], ["O", 0.8699, 0.6932, 0.4853], ["O", 0.435, 0.8736, 0.6889], ["O", 0.51, 0.0639, 0.8098], ["Nb", 0.7757, 0.9805, 0.8892], ["O", 0.2915, 0.7576, 0.4916], ["O", 0.3463, 0.1709, 0.7671], ["O", 0.2901, 0.7278, 0.7486], ["O", 0.2169, 0.5368, 0.7947], ["Al", 0.2309, 0.6734, 0.7902], ["Nb", 0.005, 0.214, 0.7549], ["O", 0.1031, 0.1324, 0.8254], ["O", 0.1199, 0.7619, 0.7967], ["O", 0.5208, 0.4586, 0.9446], ["O", 0.2324, 0.3121, 0.5082], ["O", 0.3686, 0.3918, 0.4572], ["Nb", 0.5784, 0.6266, 0.5246], ["O", 0.925, 0.9153, 0.9755], ["O", 0.0958, 0.0882, 0.9816], ["O", 0.9332, 0.2711, 0.9512], ["O", 0.4922, 0.8446, 0.7717], ["O", 0.3175, 0.1375, 0.8404], ["Nb", 0.7127, 0.027, 0.5019], ["O", 0.6922, 0.349, 0.5867], ["O", 0.2422, 0.9612, 0.7892], ["O", 0.6403, 0.0879, 0.4548], ["Al", 0.0712, 0.2804, 0.8304], ["O", 0.9344, 0.0391, 0.9073], ["O", 0.3454, 0.7024, 0.8238], ["Al", 0.5296, 0.842, 0.5915], ["O", 0.5537, 0.0546, 0.6525], ["Nb", 0.3572, 0.3972, 0.9388], ["O", 0.173, 0.6065, 0.8832], ["O", 0.1122, 0.1479, 0.5496], ["Nb", 0.6422, 0.6004, 0.862], ["O", 0.4629, 0.5343, 0.4993], ["O", 0.5357, 0.7507, 0.5506], ["O", 0.2713, 0.7651, 0.9073], ["Nb", 0.4402, 0.0477, 0.6853], ["O", 0.7622, 0.9505, 0.7047], ["O", 0.9418, 0.2839, 0.8016], ["Nb", 0.2163, 0.0988, 0.7871], ["O", 0.7336, 0.5596, 0.6202], ["O", 0.4093, 0.5892, 0.8923], ["Al", 0.7868, 0.2383, 0.5987], ["O", 0.2924, 0.3766, 0.7444], ["O", 0.8649, 0.9103, 0.6262], ["Nb", 0.9542, 0.1029, 0.5293], ["O", 0.7868, 0.7289, 0.6747], ["Al", 0.8923, 0.9081, 0.5773], ["O", 0.3658, 0.1454, 0.5317], ["O", 0.1319, 0.6624, 0.9705], ["O", 0.2565, 0.7659, 0.6759], ["O", 0.4086, 0.802, 0.6124], ["O", 0.797, 0.3311, 0.8756], ["Nb", 0.8918, 0.3546, 0.513], ["O", 0.1236, 0.6461, 0.4579], ["O", 0.9977, 0.459, 0.8994], ["Al", 0.8497, 0.2419, 0.8399], ["Al", 0.7509, 0.5914, 0.6671], ["O", 0.3633, 0.2972, 0.9779], ["O", 0.195, 0.8821, 0.5995], ["O", 0.8564, 0.475, 0.5516], ["O", 0.5923, 0.6294, 0.9862], ["O", 0.4064, 0.344, 0.8932], ["O", 0.9282, 0.7367, 0.8366], ["O", 0.3476, 0.5428, 0.9646], ["O", 0.7949, 0.4636, 0.9481], ["Al", 0.3052, 0.6666, 0.8717], ["O", 0.6903, 0.0157, 0.7801], ["O", 0.5056, 0.0395, 0.7318], ["O", 0.5049, 0.9311, 0.9331], ["O", 0.6437, 0.1237, 0.8902], ["O", 0.2362, 0.9756, 0.5211], ["O", 0.7648, 0.3315, 0.4869], ["O", 0.5856, 0.6911, 0.8251], ["Al", 0.1369, 0.4656, 0.8868], ["Nb", 0.9965, 0.8418, 0.8085], ["Nb", 0.8458, 0.3478, 0.6911], ["O", 0.4585, 0.9595, 0.4988], ["O", 0.7913, 0.6046, 0.8713], ["O", 0.1417, 0.0683, 0.9004], ["O", 0.4171, 0.1335, 0.9172], ["O", 0.209, 0.4113, 0.9267], ["Nb", 0.6471, 0.1147, 0.8323], ["Al", 0.4725, 0.7231, 0.7958], ["O", 0.5157, 0.2111, 0.5957], ["O", 0.7394, 0.3015, 0.7246], ["Nb", 0.3914, 0.7386, 0.7113], ["O", 0.4887, 0.6398, 0.7529], ["O", 0.8909, 0.1161, 0.7502], ["O", 0.3066, 0.0112, 0.6574], ["O", 0.1107, 0.7973, 0.5305], ["O", 0.5798, 0.1307, 0.9799], ["O", 0.4925, 0.4277, 0.7141], ["O", 0.727, 0.2384, 0.8067], ["Al", 0.5765, 0.5308, 0.741], ["O", 0.7244, 0.1158, 0.6059], ["O", 0.8379, 0.2893, 0.6428], ["O", 0.0201, 0.0184, 0.4918], ["O", 0.6382, 0.8512, 0.6246], ["Nb", 0.221, 0.1512, 0.5144], ["O", 0.5806, 0.4644, 0.8553], ["Nb", 0.1596, 0.6687, 0.5097], ["Al", 0.4785, 0.3656, 0.8513], ["Al", 0.5891, 0.0872, 0.6051], ["O", 0.9569, 0.4575, 0.4817], ["O", 0.139, 0.2917, 0.7831], ["Al", 0.8838, 0.711, 0.8832], ["O", 0.6048, 0.6665, 0.9085], ["O", 0.6095, 0.1037, 0.5314], ["O", 0.16, 0.3826, 0.8468], ["O", 0.9904, 0.242, 0.4996], ["O", 0.6282, 0.5642, 0.6928], ["O", 0.4935, 0.4285, 0.6325], ["Al", 0.3284, 0.8986, 0.4916], ["Nb", 0.4886, 0.6058, 0.9398], ["O", 0.1137, 0.1083, 0.7446], ["O", 0.1008, 0.8581, 0.9354], ["O", 0.8436, 0.4965, 0.6879], ["O", 0.5316, 0.2625, 0.7661], ["Nb", 0.8822, 0.3766, 0.9167], ["O", 0.9025, 0.8952, 0.7701], ["O", 0.727, 0.6252, 0.5421], ["Nb", 0.8891, 0.6453, 0.5337], ["O", 0.3537, 0.9377, 0.8809], ["O", 0.2935, 0.9682, 0.9527], ["Al", 0.5507, 0.9716, 0.7727], ["O", 0.8141, 0.0981, 0.8484], ["O", 0.9814, 0.228, 0.8684], ["O", 0.3955, 0.2028, 0.6897], ["Nb", 0.3003, 0.07, 0.8889], ["Al", 0.432, 0.1981, 0.8083], ["O", 0.0125, 0.9515, 0.8444], ["Nb", 0.038, 0.9879, 0.944], ["Al", 0.242, 0.3989, 0.7962], ["Al", 0.5036, 0.5121, 0.6725], ["O", 0.5383, 0.2358, 0.8418], ["O", 0.1908, 0.138, 0.4598], ["O", 0.0382, 0.5987, 0.5349], ["O", 0.831, 0.1156, 0.4871], ["O", 0.3775, 0.3472, 0.8145], ["O", 0.6538, 0.4608, 0.7731], ["O", 0.983, 0.3061, 0.7125], ["O", 0.5844, 0.4987, 0.5597], ["O", 0.4183, 0.6231, 0.6775], ["Nb", 0.7557, 0.8684, 0.6594], ["O", 0.4114, 0.3723, 0.5526], ["O", 0.4255, 0.7525, 0.9595], ["Al", 0.3665, 0.8616, 0.9295], ["O", 0.5101, 0.9836, 0.5793], ["O", 0.8912, 0.7695, 0.5633], ["O", 0.619, 0.6474, 0.4719], ["Al", 0.1356, 0.7105, 0.9209], ["O", 0.2532, 0.5484, 0.5261], ["Al", 0.8094, 0.9927, 0.7515], ["Al", 0.4755, 0.054, 0.5361], ["Al", 0.0264, 0.0845, 0.8665], ["O", 0.8196, 0.8388, 0.8941], ["Nb", 0.4096, 0.2981, 0.7319], ["Nb", 0.3358, 0.4279, 0.5108], ["Nb", 0.5556, 0.0697, 0.9318], ["Al", 0.1406, 0.9181, 0.5553], ["O", 0.7191, 0.9988, 0.9412], ["O", 0.8777, 0.2343, 0.5589], ["O", 0.8239, 0.0002, 0.5452], ["O", 0.3377, 0.9113, 0.4412], ["O", 0.9816, 0.6968, 0.92], ["O", 0.6676, 0.9552, 0.8535], ["Al", 0.7283, 0.4965, 0.577], ["O", 0.707, 0.8822, 0.4877], ["Nb", 0.2949, 0.8649, 0.6392]]}, "structure_after_r2scan": {"lattice_angstrom": [[12.219, 0.0, 0.0], [0.0, 12.219, 0.0], [0.0, 0.0, 34.851]], "sites_fractional": [["In", 0.0458, 0.0322, 0.436], ["In", 0.2612, 0.26, 0.4335], ["In", 0.0023, 0.5277, 0.4352], ["In", 0.2539, 0.747, 0.4286], ["In", 0.4891, 0.9794, 0.4379], ["In", 0.7364, 0.2081, 0.4414], ["In", 0.5037, 0.4987, 0.4406], ["In", 0.7332, 0.7364, 0.4485], ["As", 0.1203, 0.3809, 0.396], ["As", 0.385, 0.1266, 0.394], ["As", 0.1187, 0.874, 0.3917], ["As", 0.3835, 0.6162, 0.3929], ["As", 0.6319, 0.3672, 0.3996], ["As", 0.8851, 0.1236, 0.3954], ["As", 0.6259, 0.8624, 0.3963], ["As", 0.8614, 0.6339, 0.3945], ["In", 0.0006, 0.2529, 0.3503], ["In", 0.2532, 0.0017, 0.3515], ["In", 0.9929, 0.7478, 0.3496], ["In", 0.2489, 0.4965, 0.3504], ["In", 0.5046, 0.2549, 0.3511], ["In", 0.7497, 0.9954, 0.3527], ["In", 0.5019, 0.7503, 0.3498], ["In", 0.7476, 0.4959, 0.3518], ["As", 0.125, 0.125, 0.3068], ["As", 0.375, 0.375, 0.3068], ["As", 0.125, 0.625, 0.3068], ["As", 0.375, 0.875, 0.3068], ["As", 0.625, 0.125, 0.3068], ["As", 0.875, 0.375, 0.3068], ["As", 0.625, 0.625, 0.3068], ["As", 0.875, 0.875, 0.3068], ["In", 0.0, 0.0, 0.2629], ["In", 0.25, 0.25, 0.2629], ["In", 0.0, 0.5, 0.2629], ["In", 0.25, 0.75, 0.2629], ["In", 0.5, 0.0, 0.2629], ["In", 0.75, 0.25, 0.2629], ["In", 0.5, 0.5, 0.2629], ["In", 0.75, 0.75, 0.2629], ["As", 0.125, 0.375, 0.2191], ["As", 0.375, 0.125, 0.2191], ["As", 0.125, 0.875, 0.2191], ["As", 0.375, 0.625, 0.2191], ["As", 0.625, 0.375, 0.2191], ["As", 0.875, 0.125, 0.2191], ["As", 0.625, 0.875, 0.2191], ["As", 0.875, 0.625, 0.2191], ["In", 0.0, 0.25, 0.1753], ["In", 0.25, 0.0, 0.1753], ["In", 0.0, 0.75, 0.1753], ["In", 0.25, 0.5, 0.1753], ["In", 0.5, 0.25, 0.1753], ["In", 0.75, 0.0, 0.1753], ["In", 0.5, 0.75, 0.1753], ["In", 0.75, 0.5, 0.1753], ["As", 0.125, 0.125, 0.1315], ["As", 0.375, 0.375, 0.1315], ["As", 0.125, 0.625, 0.1315], ["As", 0.375, 0.875, 0.1315], ["As", 0.625, 0.125, 0.1315], ["As", 0.875, 0.375, 0.1315], ["As", 0.625, 0.625, 0.1315], ["As", 0.875, 0.875, 0.1315], ["In", 0.0043, 0.995, 0.0865], ["In", 0.2505, 0.2496, 0.0865], ["In", 0.9979, 0.4969, 0.0849], ["In", 0.2408, 0.7612, 0.09], ["In", 0.4981, 0.003, 0.0873], ["In", 0.7484, 0.25, 0.0869], ["In", 0.4901, 0.5097, 0.088], ["In", 0.7545, 0.7457, 0.0873], ["As", 0.1274, 0.3765, 0.0395], ["As", 0.3784, 0.1277, 0.0425], ["As", 0.1098, 0.8566, 0.0421], ["As", 0.3781, 0.6537, 0.0481], ["As", 0.6163, 0.3792, 0.046], ["As", 0.88, 0.1281, 0.0433], ["As", 0.6418, 0.8833, 0.045], ["As", 0.8654, 0.6196, 0.0375], ["In", 0.0218, 0.2255, 0.9969], ["In", 0.239, 0.9997, 0.0077], ["In", 0.9727, 0.7204, 0.9818], ["In", 0.222, 0.5559, 0.0094], ["In", 0.4877, 0.2824, 0.9976], ["In", 0.7912, 0.9771, 0.9999], ["In", 0.5138, 0.7767, 0.9991], ["In", 0.7138, 0.5107, 0.9977], ["Al", 0.6595, 0.2773, 0.7719], ["Nb", 0.5296, 0.334, 0.5895], ["O", 0.0125, 0.9568, 0.5673], ["O", 0.8627, 0.6691, 0.4845], ["O", 0.4379, 0.8461, 0.6899], ["O", 0.5033, 0.0176, 0.8103], ["Nb", 0.7698, 0.9422, 0.8938], ["O", 0.29, 0.7377, 0.4923], ["O", 0.3395, 0.125, 0.7655], ["O", 0.3052, 0.6862, 0.7564], ["O", 0.2036, 0.4916, 0.7923], ["Al", 0.2195, 0.6283, 0.7915], ["Nb", 0.9947, 0.1619, 0.7549], ["O", 0.0972, 0.085, 0.8237], ["O", 0.107, 0.7158, 0.7953], ["O", 0.5116, 0.4194, 0.9529], ["O", 0.2408, 0.2847, 0.5028], ["O", 0.3728, 0.3811, 0.4568], ["Nb", 0.5768, 0.6061, 0.5268], ["O", 0.9331, 0.8974, 0.978], ["O", 0.0976, 0.0748, 0.979], ["O", 0.9265, 0.2622, 0.9506], ["O", 0.4794, 0.8031, 0.7678], ["O", 0.3151, 0.0865, 0.8403], ["Nb", 0.7094, 0.0073, 0.5028], ["O", 0.6903, 0.3232, 0.586], ["O", 0.2395, 0.9148, 0.789], ["O", 0.6371, 0.0718, 0.4563], ["Al", 0.0597, 0.2322, 0.8286], ["O", 0.9393, 0.997, 0.9087], ["O", 0.3299, 0.6515, 0.8274], ["Al", 0.5225, 0.8179, 0.594], ["O", 0.5575, 0.0242, 0.6535], ["Nb", 0.3138, 0.3776, 0.9323], ["O", 0.1456, 0.5652, 0.8807], ["O", 0.1109, 0.1298, 0.5505], ["Nb", 0.6152, 0.5593, 0.8596], ["O", 0.4619, 0.5144, 0.5016], ["O", 0.53, 0.7276, 0.5532], ["O", 0.2442, 0.7193, 0.9053], ["Nb", 0.4469, 0.0198, 0.6874], ["O", 0.7533, 0.9082, 0.7061], ["O", 0.9294, 0.2342, 0.8008], ["Nb", 0.2092, 0.0513, 0.7852], ["O", 0.7374, 0.5253, 0.6223], ["O", 0.3684, 0.5211, 0.8994], ["Al", 0.784, 0.213, 0.5987], ["O", 0.2766, 0.3335, 0.7424], ["O", 0.86, 0.8782, 0.6265], ["Nb", 0.9516, 0.0809, 0.53], ["O", 0.7858, 0.6923, 0.6754], ["Al", 0.8909, 0.8844, 0.5777], ["O", 0.3618, 0.1211, 0.534], ["O", 0.1211, 0.6347, 0.971], ["O", 0.2583, 0.7418, 0.684], ["O", 0.3985, 0.784, 0.6145], ["O", 0.7817, 0.2834, 0.8777], ["Nb", 0.8886, 0.3327, 0.513], ["O", 0.1216, 0.6365, 0.4596], ["O", 0.9629, 0.4303, 0.8902], ["Al", 0.8407, 0.1966, 0.8419], ["Al", 0.7529, 0.5533, 0.6695], ["O", 0.3337, 0.2826, 0.9728], ["O", 0.1876, 0.8686, 0.6078], ["O", 0.8545, 0.4536, 0.5517], ["O", 0.5831, 0.6175, 0.9829], ["O", 0.3746, 0.3015, 0.8921], ["O", 0.9174, 0.6899, 0.8406], ["O", 0.3307, 0.5086, 0.9681], ["O", 0.7716, 0.4453, 0.9474], ["Al", 0.2847, 0.6132, 0.874], ["O", 0.6849, 0.9613, 0.7839], ["O", 0.515, 0.0056, 0.733], ["O", 0.5042, 0.9215, 0.9623], ["O", 0.6249, 0.087, 0.8923], ["O", 0.2321, 0.9509, 0.5244], ["O", 0.7573, 0.3074, 0.49], ["O", 0.5614, 0.6545, 0.8241], ["Al", 0.1026, 0.4276, 0.8812], ["Nb", 0.9827, 0.7912, 0.8099], ["Nb", 0.8392, 0.3102, 0.6934], ["O", 0.456, 0.938, 0.5006], ["O", 0.7617, 0.5704, 0.8736], ["O", 0.1419, 0.0268, 0.8971], ["O", 0.4065, 0.0934, 0.9217], ["O", 0.1658, 0.3763, 0.9237], ["Nb", 0.6349, 0.0704, 0.8363], ["Al", 0.4462, 0.6813, 0.7938], ["O", 0.5161, 0.1875, 0.5986], ["O", 0.7332, 0.2622, 0.7271], ["Nb", 0.3981, 0.7126, 0.7151], ["O", 0.4916, 0.6004, 0.7532], ["O", 0.8822, 0.0627, 0.7516], ["O", 0.3068, 0.9878, 0.6629], ["O", 0.1267, 0.7649, 0.5413], ["O", 0.5826, 0.1535, 0.9749], ["O", 0.484, 0.3966, 0.7166], ["O", 0.7152, 0.1918, 0.8095], ["Al", 0.5782, 0.491, 0.7432], ["O", 0.7245, 0.0892, 0.6057], ["O", 0.8286, 0.2613, 0.6441], ["O", 0.0209, 0.9986, 0.4927], ["O", 0.632, 0.8161, 0.6266], ["Nb", 0.2184, 0.1239, 0.5152], ["O", 0.5504, 0.424, 0.8544], ["Nb", 0.1636, 0.6467, 0.5122], ["Al", 0.4544, 0.3191, 0.8515], ["Al", 0.5893, 0.0624, 0.6063], ["O", 0.9455, 0.4356, 0.48], ["O", 0.1279, 0.2431, 0.7816], ["Al", 0.863, 0.6675, 0.8862], ["O", 0.5576, 0.6201, 0.904], ["O", 0.6067, 0.0824, 0.5332], ["O", 0.1417, 0.3408, 0.8441], ["O", 0.9875, 0.2204, 0.4994], ["O", 0.6312, 0.522, 0.6953], ["O", 0.4921, 0.4044, 0.6339], ["Al", 0.326, 0.8784, 0.4935], ["Nb", 0.4715, 0.5645, 0.9458], ["O", 0.1064, 0.059, 0.7432], ["O", 0.075, 0.8129, 0.9305], ["O", 0.8438, 0.4591, 0.6919], ["O", 0.5235, 0.2229, 0.768], ["Nb", 0.8568, 0.3547, 0.9166], ["O", 0.8885, 0.8393, 0.7713], ["O", 0.7246, 0.6055, 0.5445], ["Nb", 0.8852, 0.6221, 0.5328], ["O", 0.3624, 0.8944, 0.8884], ["O", 0.2493, 0.927, 0.9526], ["Al", 0.547, 0.927, 0.7732], ["O", 0.8019, 0.0543, 0.8519], ["O", 0.974, 0.1798, 0.8669], ["O", 0.4058, 0.1762, 0.6906], ["Nb", 0.3016, 0.029, 0.8897], ["Al", 0.4252, 0.1509, 0.8068], ["O", 0.0011, 0.9072, 0.8429], ["Nb", 0.0525, 0.9543, 0.9435], ["Al", 0.2263, 0.3534, 0.7941], ["Al", 0.502, 0.4834, 0.6752], ["O", 0.5218, 0.1922, 0.843], ["O", 0.1884, 0.1137, 0.4603], ["O", 0.0336, 0.5761, 0.5308], ["O", 0.8293, 0.0932, 0.4878], ["O", 0.3612, 0.2996, 0.8121], ["O", 0.6493, 0.4182, 0.7764], ["O", 0.9739, 0.256, 0.713], ["O", 0.5831, 0.4761, 0.5611], ["O", 0.4287, 0.604, 0.6789], ["Nb", 0.7526, 0.831, 0.6599], ["O", 0.4137, 0.3451, 0.5522], ["O", 0.4062, 0.7225, 0.9559], ["Al", 0.3222, 0.8156, 0.9304], ["O", 0.5093, 0.9593, 0.5809], ["O", 0.8944, 0.7478, 0.5614], ["O", 0.6158, 0.6279, 0.4737], ["Al", 0.1093, 0.6651, 0.9198], ["O", 0.2503, 0.5206, 0.527], ["Al", 0.7996, 0.9416, 0.7536], ["Al", 0.4734, 0.0312, 0.5379], ["Al", 0.021, 0.0383, 0.8656], ["O", 0.8087, 0.7992, 0.8991], ["Nb", 0.403, 0.2656, 0.7339], ["Nb", 0.3394, 0.4055, 0.5109], ["Nb", 0.5523, 0.0495, 0.9397], ["Al", 0.1422, 0.895, 0.5613], ["O", 0.7163, 0.9766, 0.9451], ["O", 0.8777, 0.2114, 0.5597], ["O", 0.8233, 0.9767, 0.5455], ["O", 0.332, 0.8972, 0.4434], ["O", 0.9587, 0.6473, 0.9232], ["O", 0.6561, 0.914, 0.8603], ["Al", 0.7273, 0.4717, 0.5778], ["O", 0.7017, 0.8631, 0.4883], ["Nb", 0.2914, 0.8419, 0.6457]]}, "definitions": "The barrier for holes is the channel's valence edge less the insulator's, and that for electrons is the insulator's conduction edge less the channel's. By our own rule, the glass's valence edge passes over one filled level for every 20 anions, which in oxides usually puts it 0.2 to 0.7 eV under the highest, and with nitrogen can put it further. Its conduction edge passes over up to as many empty levels that are spread over fewer than ten atoms.", "run_times": ["r²SCAN and HSE06 on the channel's crystal in our DFT code (8 atoms): 52 s on 16 vCPUs (AMD EPYC).", "melt, quench and vibrations of the glass with PET-MAD, 6 runs (108 atoms): 1,263 to 2,820 s each on 4 vCPUs (AMD EPYC, Intel Xeon).", "r²SCAN relaxation of the glass in our DFT code, 6 runs (108 atoms): 169 to 514 s each on 16 vCPUs (AMD EPYC, Intel Xeon).", "levels of the glass in our DFT code, once with HSE06 and twice with dielectric-dependent PBE0, 6 runs (108 atoms): 266 to 486 s each on 16 vCPUs (AMD EPYC, Intel Xeon).", "melt and quench of the insulator on the channel with PET-MAD, 10 runs (262 atoms): 832 to 2,066 s each on 16 vCPUs (AMD EPYC).", "r²SCAN relaxation of the stack in our DFT code, 10 runs (262 atoms): 267 to 650 s each on 16 vCPUs (AMD EPYC, Intel Xeon)."]}